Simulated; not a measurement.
{"formula": "BiOBr", "space_group": "P4/nmm", "property": "one free layer's structure and bands, and the energy to peel it off the crystal", "method": {"name": "r²SCAN+rVV10, with HSE06 for the gap that is marked so", "program": "dft", "known_error": "In our tests its exfoliation energies lay within the wide scatter of measurements for three crystals and 35% under the one measurement for a fourth, the gaps of 11 monolayers were on average a fifth narrower than tunnelling spectra give on a substrate (which itself narrows them), and the ionisation energies of three dichalcogenides were within 0.15 eV of the usual values on a substrate, so that with the narrow gaps their affinities came out 0.4 to 0.6 eV too large, while wide-gap BN's ionisation energy was 1.5 eV too small. Those tests were all without HSE06."}, "notes": ["The layer's other figures leave out spin–orbit coupling.", "The shortest contact between the crystal's layers is Br–Br.", "The layer was relaxed with about 14 Å of vacuum between its images, keeping its symmetry, and wasn't tested for distortions or unstable vibrations. Its cell is converged to about 0.3% by its stress, with any steps made between relaxations in fixed cells.", "The space group and the ground state are the bulk crystal's, as are the sizes of the errors in the later notes, though their warnings about the method hold for the layer too.", "The remaining notes are on the crystal's structure and ground state.", "Without spin–orbit coupling, a wide gap in r²SCAN+rVV10 of an oxide of Bi is typically within about 10% of the measured edge of absorption.", "With spin–orbit coupling a gap in r²SCAN+rVV10 is usually too narrow, so it needn't be nearer the real one than the gap without."], "caution": "Some of these results are doubtful; see the notes after them.", "values": {"exfoliation_energy_meV_per_Å2": 19.6, "exfoliation_energy_meV_per_atom": 50, "layer_band_gap_eV": 2.85, "layer_gap_is_direct": false, "layer_least_direct_gap_eV": 3.41, "layer_valence_top_at": "a point 0.8 of the way from Γ to X", "layer_conduction_bottom_at": "Γ", "layer_band_gap_hse06_eV": 3.38, "layer_band_gap_with_spin_orbit_eV": 2.47, "layer_ionisation_energy_eV": 7.56, "layer_electron_affinity_eV": 4.7, "layer_magnetic_order": "none", "layer_thickness_between_outermost_nuclei_Å": 5.68, "layer_strain_when_freed_percent": -0.5, "layer_spacing_in_the_crystal_Å": 8.16, "shortest_contact_between_layers_Å": 3.78}, "structure": {"free_layer": {"layer_group_in_its_standard_setting": "p4/nmm", "cell": {"a": 3.898, "b": 3.898, "gamma": 90.0}, "columns": ["element", "x", "y", "height_Å"], "atoms": [["Bi", 0.5, 0.5, -1.252], ["Bi", 0.0, 0.0, 1.252], ["O", 0.0, 0.5, 0.0], ["O", 0.5, 0.0, 0.0], ["Br", 0.0, 0.0, -2.842], ["Br", 0.5, 0.5, 2.842]], "relaxed_in": "r²SCAN+rVV10"}, "bulk_crystal": {"origin_choice": 2, "cell": {"a": 3.919, "c": 8.161}, "sites": [["Bi", "2c", 0.25, 0.25, 0.1525], ["O", "2a", 0.75, 0.25, 0], ["Br", "2c", 0.25, 0.25, 0.6576]], "relaxed_in": "r²SCAN+rVV10", "starting_structure": "a measured one from the Crystallography Open Database"}}, "ground_state": {"method": "r²SCAN+rVV10", "program": "dft", "energy_above_hull_meV_per_atom": 0, "magnetic_order": "none"}, "notes_on_the_results": {"notes": ["Where the edges lie is less sure than the gap, since other valleys may come close.", "In HSE06, by the DFT code, at the same positions and without spin–orbit coupling, the layer's gap is 3.38 eV, indirect by 0.63 eV. The crystal's gap in HSE06 is 3.04 eV.", "In the DFT code's r²SCAN+rVV10, the layer's gap is 2.47 eV with spin–orbit coupling and 2.85 eV without."]}, "run_times": {"this_property": ["r²SCAN+rVV10 single point, 5 runs (6 atoms): from 4 s to 9 s (both of those: 144 k-points) on 4 vCPUs (AMD EPYC), summing to 32 s.", "r²SCAN+rVV10 relaxation in a fixed cell, 3 runs (6 atoms, 36 k-points, cell with vacuum, 5 steps): 9 to 12 s each on 4 vCPUs (AMD EPYC), summing to 33 s.", "r²SCAN+rVV10 single point with band energies, 10 runs (6 atoms, cell with vacuum): from 4 s (36 k-points, bands at 12 k-points) to 11 s (32 k-points, bands at 41 k-points) on 4 vCPUs (AMD EPYC), summing to 70 s.", "HSE06 single point with band energies, 2 runs (6 atoms, bands at 2 k-points): 8 s (64 k-points) and 11 s (36 k-points) on 16 vCPUs (AMD EPYC).", "r²SCAN+rVV10+SOC single point with band energies, 2 runs (6 atoms, 25 k-points, cell with vacuum): 6 s (bands at 11 k-points) and 6 s (with a search for the band edges over many further k-points) on 16 vCPUs (AMD EPYC).", "Together these used 17 vCPU-minutes."]}}